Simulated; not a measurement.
{"material": "amorphous Al₆₁Mg₂₃Ca₁₆ oxynitride with 47% N", "nominal_atomic_percent": {"Al": 29.66, "Ca": 7.78, "Mg": 11.18, "N": 24.15, "O": 27.23}, "how_its_cells_were_made": "The learned potential PET-MAD-S 1.6 cooled 6 melts of about 101 atoms (starting temperature 3200 to 3700 K) at 70 to 81 K/ps, with its pressure corrected to DFT's, to 45% of their starting temperature, and then to 300 K in a few ps. VASP, in r²SCAN+rVV10 without spin, then relaxed each glass's atoms and volume at 0 K. Springs kept the hot anions from pairing. So fast a quench leaves more disorder than a real glass has, and the composition may really crystallise or unmix.", "cell": "Number 1 of 6. One cell's values scatter about the glass's.", "atoms_in_the_cell": {"Al": 30, "Ca": 8, "Mg": 11, "N": 24, "O": 28}, "structure": {"method": "A learned potential's quench, last relaxed in r²SCAN+rVV10 by our DFT code.", "cubic_cell_side_angstrom": 10.718, "positions_angstrom": {"Al": [[0.5, 1.78, 7.57], [1.5, 6.98, 6.41], [3.75, 10.26, 2.29], [2.67, 4.17, 7.62], [8.29, 5.4, 8.62], [7.3, 5.27, 5.92], [4.66, 0.36, 5.04], [9.04, 7.57, 6.67], [4.83, 9.28, 10.14], [6.61, 10.36, 3.23], [8.63, 1.41, 1.66], [2.26, 8.17, 0.93], [8.5, 2.61, 7.79], [4.95, 1.29, 8.12], [7.75, 7.28, 3.57], [2.91, 6.11, 3.58], [10.65, 6.98, 9.28], [10.52, 3.83, 2.16], [8.02, 8.53, 9.45], [0.82, 10.68, 2.1], [7.03, 0.71, 9.58], [4.38, 6.36, 6.12], [9.88, 0.7, 9.87], [10.68, 3.65, 9.73], [3.0, 6.87, 9.09], [1.45, 4.34, 4.5], [3.78, 9.16, 7.21], [7.92, 3.23, 10.61], [5.64, 2.0, 1.4], [7.44, 4.17, 2.8]], "Ca": [[5.15, 7.1, 1.65], [4.92, 4.03, 4.43], [8.84, 6.03, 0.89], [0.35, 9.69, 7.45], [7.78, 0.04, 6.66], [5.73, 6.84, 8.57], [2.36, 1.57, 10.32], [2.25, 5.02, 0.94]], "Mg": [[9.26, 3.57, 5.39], [0.39, 7.17, 2.98], [0.13, 1.56, 4.88], [9.43, 9.7, 4.02], [3.17, 2.44, 2.73], [4.82, 4.02, 10.12], [3.08, 1.93, 6.26], [1.99, 10.03, 4.92], [6.05, 3.71, 7.81], [4.97, 8.34, 4.52], [9.77, 9.1, 1.12]], "N": [[3.86, 8.45, 8.87], [8.43, 10.3, 9.19], [6.79, 1.79, 8.03], [5.64, 5.19, 6.61], [6.97, 4.62, 9.78], [9.26, 2.54, 9.49], [0.73, 0.63, 8.97], [3.75, 9.83, 4.04], [2.73, 4.31, 3.15], [4.52, 6.41, 4.27], [0.01, 7.29, 7.47], [0.91, 8.88, 1.83], [9.61, 1.81, 6.56], [7.97, 7.19, 8.15], [10.71, 3.33, 3.94], [3.87, 9.07, 0.94], [2.86, 6.03, 7.41], [1.36, 6.29, 4.67], [8.37, 4.36, 7.13], [8.74, 3.43, 1.67], [7.16, 1.63, 0.45], [10.08, 0.49, 1.01], [4.21, 0.23, 6.84], [4.02, 2.96, 8.27]], "O": [[3.97, 5.77, 10.15], [4.04, 1.94, 4.53], [1.54, 7.11, 10.13], [7.28, 5.95, 2.5], [9.47, 7.87, 10.37], [4.96, 8.03, 6.46], [1.14, 3.42, 8.4], [8.1, 6.76, 5.26], [1.42, 0.92, 6.22], [2.8, 6.85, 1.99], [5.35, 0.46, 2.23], [9.93, 5.32, 9.59], [6.53, 8.55, 3.24], [2.41, 0.78, 1.93], [0.77, 3.34, 0.57], [0.39, 10.67, 3.85], [6.36, 0.01, 4.91], [0.02, 5.57, 1.89], [4.14, 2.67, 0.72], [9.2, 8.04, 2.89], [2.23, 3.67, 5.98], [6.43, 8.36, 10.32], [9.23, 9.18, 5.91], [2.17, 8.72, 6.4], [5.27, 0.22, 9.58], [8.21, 0.28, 2.99], [7.55, 4.14, 4.54], [5.97, 3.31, 2.51]]}}, "density": {"method": "The volume that VASP's r²SCAN+rVV10 gave after the learned potential's quench.", "known_error": "It was 4% from the measured density (root mean square) in 45 oxide glasses and dense films.", "g_per_cm3": 2.94}, "thermal_conductivity": {"method": "Calculated by the harmonic theory of Allen and Feldman, in r²SCAN+rVV10 without spin, by our plane-wave PAW DFT code. That relaxed the cell's atoms again at its volume, to 0.003 eV/Å, and found its force constants by perturbation theory, at 500 eV and Γ. They were interpolated to 4×4×4 wavevectors, with the long-ranged forces of the Born charges. A mode's diffusivity sums its couplings to the others by the heat flux, and we gave that sum's delta function a Gaussian's standard deviation of 1.4 meV, which is four spacings of the lower half of the modes. The modes have Bose–Einstein statistics, and the structure is frozen at every temperature. Anharmonicity, the long free paths of sound waves, any electrons' heat and a film's interfaces are left out.", "known_error": "It usually reads low, and it failed its check on films. For about 55 bulk oxide glasses at room temperature, it gave a median 0.8 of the measured value, and 0.65 to 1.1 for eight in ten. About a quarter of those were measured as diffusivities, which we multiplied by our own heat capacities. For 19 oxide and nitride films the median was 0.8 too, but that range was 0.5 to 1.6, and it predicted the changes between one laboratory's films no better than assuming none. In–Zn and In–Ga–Zn oxides read 0.45 to 0.75, and no oxide of Hf or Zr could be checked. Other temperatures are nearly unchecked, and the cold values can be much lower still, as Si₃N₄'s was at 100 K.", "cautions": ["Some of these results are doubtful; see the notes after them."], "at_300_k_w_per_m_k": 1.31, "along_x_y_and_z_at_300_k_w_per_m_k": [1.3, 1.33, 1.31], "by_temperature_w_per_m_k": {"100 K": 0.533, "150 K": 0.832, "200 K": 1.05, "250 K": 1.2, "300 K": 1.31, "400 K": 1.45, "500 K": 1.52, "600 K": 1.57}, "notes_on_the_results": {"cautions": ["In this cell, halving or doubling the Gaussian changes the value at 100 K by 12%."]}}, "dielectric_response": {"method": "Perturbation theory in r²SCAN+rVV10 by our DFT code, on a shifted 2×2×2 mesh, with the ions' part from the harmonic modes at Γ. One soft mode can dominate that part in a cell.", "known_error": "These weren't themselves checked against measurements. In 356 oxide cells both constants were a median 2% above those of a method in VASP, whose static constant erred by about 25% against measured oxides. That one was 1.6 to 1.8 times too high for five of nine films with much La or Zr, and only 0.4 to 0.6 of the four highest measured constants, those of Nb₂O₅, SrTa₂O₆, LaLuO₃ and a bismuth borate.", "electronic_dielectric_constant": 3.55, "static_dielectric_constant": 9.38, "mean_born_charges_e": {"Al": 2.48, "Ca": 2.33, "Mg": 1.91, "N": -2.35, "O": -2.06}}, "run_times": ["r²SCAN+rVV10 relaxation, perturbation theory with a field and Allen–Feldman sums in our DFT code (101 atoms): 520 s on 16 vCPUs (AMD EPYC)."]}